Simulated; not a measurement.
{"formula": "La3Pt2Sn4", "space_group": "C2/m", "property": "electric field gradients and quadrupole couplings", "method": {"name": "r²SCAN", "program": "dft", "known_error": "These runs use's own PAW data, which differ from the ground state's."}, "notes": ["The gradients are for atoms at rest. Vzz is the tensor's principal value of largest size. A coupling is the size of eQVzz/h, for the isotope's tabulated quadrupole moment Q (Stone, IAEA, INDC(NDS)-0833, 2021). A site's number counts its element's sites in the structure's order.", "Spin–orbit coupling is left out, which can move the gradients at and beside Pt and Sn. In our tests it moved some heavy elements' by next to nothing, and Bi's in Bi₂Se₃ by over half.", "We haven't compared a gradient at Pt with measurement, so the known error doesn't cover it."], "caution": "Some of these results are doubtful; see the notes after them.", "values": {"sites": {"La1": {"Vzz_1e21_V_per_m2": 5.7, "asymmetry": 0.49, "isotope": "139La", "quadrupole_coupling_size_MHz": 28.4, "highest_NQR_line_MHz": 5.94}, "La2": {"Vzz_1e21_V_per_m2": -4.47, "asymmetry": 0.11, "isotope": "139La", "quadrupole_coupling_size_MHz": 22.3, "highest_NQR_line_MHz": 4.77}, "Pt": {"Vzz_1e21_V_per_m2": 13.2, "asymmetry": 0.7, "Vzz_axis": "at 71° to its shortest bond (to Sn)"}, "Sn1": {"Vzz_1e21_V_per_m2": -16.5, "asymmetry": 0.95}, "Sn2": {"Vzz_1e21_V_per_m2": 17.2, "asymmetry": 0.83}}}, "structure": {"cell": {"a": 11.313, "b": 4.825, "c": 9.134, "beta": 106.92}, "sites": [["La", "2a", 0, 0, 0], ["La", "4i", 0.3691, 0, 0.314], ["Pt", "4i", 0.3461, 0, 0.6704], ["Sn", "4i", 0.1073, 0, 0.4232], ["Sn", "4i", 0.2857, 0, 0.9293]], "relaxed_in": "r²SCAN", "starting_structure": "a calculated one from the Alexandria database"}, "ground_state": {"method": "r²SCAN", "program": "dft", "energy_above_hull_meV_per_atom": 52, "magnetic_order": "none"}, "notes_on_the_results": {"notes": ["By Löwdin's projections in the DFT code, Pt's d orbitals hold 9.05 electrons, and dxy + dx²−y² − (dxz + dyz)/2 − dz² is −0.07, with z along the axis of Vzz. These counts move charge from anions to cations, so they compare only between sites with like neighbours, and to about 0.03 electron. A positive imbalance makes Vzz more positive, but uneven p orbitals, which aren't counted, often outweigh it.", "The gradient at Pt is what is left of large parts that cancel.", "At La1, La2, Sn1 and Sn2, a coarser mesh of k-points may change the gradient by up to a quarter, or by 0.04 × 10²¹ V/m² where it is small.", "Where the asymmetry is near 1, Vzz's sign and axis say little."]}, "run_times": {"this_property": ["r²SCAN single point with electric field gradients (9 atoms, 1,728 k-points): 43 s on 16 vCPUs (Intel Xeon).", "r²SCAN single point with electric field gradients on a coarser k-mesh as a check (9 atoms, 810 k-points): 3.1 min on 4 vCPUs (Intel Xeon).", "r²SCAN single point (9 atoms, 400 k-points): 26 s on 16 vCPUs (Intel Xeon).", "Together these used 31 vCPU-minutes."]}}